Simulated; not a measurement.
{"material": "amorphous SiO₂/largely crystalline HfO₂ with an oxide layer of 75% B and 25% Ag", "family": "dipole layers between amorphous silica and largely crystalline hafnia", "design": {"dopant": "Ag", "codopant": "B", "share": 75}, "added_cations_1e14_per_cm2": {"Ag": 1.81, "B": 5.44}, "method": "Learned potentials made this structure. NEP89 quenched the two films, and PET-MAD relaxed them, and then, with every mass set to 25 u, melted the middle of the stack at 5000 K, held it at 3200 K for 4.5 ps, cooled it to 1400 K in 9 ps and then to 100 K, and relaxed it. r²SCAN at 500 eV (PAW, Γ point, dipole correction) then relaxed it for up to 12 steps, towards 0.12 eV/Å. Atoms tagged 0 stayed where the potentials put them, and those tagged 2 moved as one body. The undoped stacks' and crystalline oxides' values were calculated beforehand in the DFT code, with the same PAW files. A threshold shift is the vacuum step of a blank, which is the same stack with a layer of HfO₂, less this stack's.", "check_against_measurements": "This method missed its check: for six elements, differences between mean shifts were 0.32 V off, where 0.25 was allowed and predicting no change gives 0.44. That supports a large change's direction, and not its size. The other quantities are unchecked. No measured shift was compared for Ag. No measured shift was compared for B.", "limits": "There is no silicon channel, gate metal or fixed charge, and the layer was put at the interface by hand. The potentials have no explicit long-range electrostatics. PET-MAD's energies favour large dipoles more than r²SCAN's do, so it probably exaggerates differences between layers. The slab's free faces can set its gap. The melt's height is fixed by an assumed volume for each oxide, which the added thickness mostly repeats.", "note": "This is one small glass. Its step scatters from glass to glass by 0.6 to 1.2 V, depending on the layer, so only the mean of many is a prediction. A state's shares are as the DFT code divides it among the atoms, and another division would give other shares.", "zero_of_the_shifts": "The blank only adds HfO₂ to HfO₂, which should shift nothing, yet its vacuum step lies 0.26 ± 0.05 V from that of the stack with no layer, for an unknown cause. So the zero of these shifts is unsure by about that much, and those from the blank were mostly more negative than the measured ones.", "threshold_shift_of_all_cells_V": {"mean": -0.613, "standard_error": 0.095, "cells": 127, "mean_from_the_stack_with_no_layer": -0.352}, "r2SCAN": {"vacuum_step_hafnia_less_silica_eV": -1.845, "slab_gap_eV": 3.571, "highest_filled_state_shares": {"O": 0.43, "Si": 0.0, "Hf": 0.03, "B": 0.01, "Ag": 0.54}, "lowest_empty_state_shares": {"O": 0.48, "Si": 0.0, "Hf": 0.4, "B": 0.02, "Ag": 0.1}, "threshold_shift_V": 0.929, "largest_force_left_eV_per_angstrom": 0.112, "dopants": {"Ag": {"effective_coordination_number": 3.04, "oxygen_bond_angstrom": 2.269, "share_of_its_oxygens_on_Si": 0.0, "share_of_its_oxygens_on_Hf": 1.0}, "B": {"effective_coordination_number": 2.94, "oxygen_bond_angstrom": 1.375, "share_of_its_oxygens_on_Si": 0.19, "share_of_its_oxygens_on_Hf": 0.69}}, "Si_O_Si_bridges": 44, "oxygens_on_one_Si": 8, "O_O_bonds": 0}, "structure_from_the_learned_potentials": {"cell_angstrom": [10.5, 10.5, 29.0], "elements": "O O O O O O O O O O Si O O Si O Si O Si Si Si O O Si O Si Si O O O O O O O O O Si Si Si Si O O O O Si Si Si Si O O O O O O Si O Si Si Si O Si Si O O O Si O O O O O O O O O Hf O O Hf O O O O Hf Hf O Hf Hf O O O O O O O Hf Hf Hf O O O Hf O O O O Hf O O O O O Hf Hf O O O O Hf O O O Hf Hf O O Hf Hf O O O Hf O Hf O O Hf Hf O Hf O Hf O O O B O B O O O B Ag B B O O O B O O Ag O", "tags": "111111010110011001101100110001111110100000001100101011010100010101000000212212122222111121121111122112211112221212222211212122112222211111212211111111111111111111", "positions_angstrom": [[1.359, 5.735, 11.693], [3.458, 7.236, 12.48], [9.806, 10.185, 10.957], [1.592, 0.49, 9.884], [9.433, 3.679, 10.412], [9.92, 4.254, 12.862], [4.453, 9.65, 6.907], [8.894, 1.751, 12.446], [8.537, 1.467, 6.459], [9.327, 6.207, 11.235], [2.97, 5.861, 11.734], [7.376, 3.233, 5.146], [0.946, 4.693, 7.148], [3.123, 3.178, 13.0], [5.897, 10.428, 10.625], [6.876, 3.673, 9.069], [5.668, 2.308, 6.671], [6.293, 10.267, 12.177], [1.792, 2.039, 10.429], [7.638, 4.477, 6.187], [7.325, 4.881, 10.036], [6.959, 2.131, 9.593], [7.037, 1.801, 5.931], [3.736, 7.984, 8.966], [9.779, 2.981, 11.847], [0.099, 10.344, 9.598], [4.227, 7.091, 6.56], [0.634, 2.072, 6.739], [2.06, 8.692, 7.041], [7.916, 7.86, 14.973], [3.598, 4.67, 12.585], [3.616, 5.807, 10.24], [5.265, 9.192, 12.82], [0.628, 2.216, 11.52], [7.315, 5.286, 15.226], [10.15, 5.696, 7.171], [6.713, 6.749, 15.029], [1.544, 3.213, 7.477], [5.978, 0.838, 9.318], [6.539, 0.26, 5.554], [0.088, 8.867, 8.873], [5.784, 6.479, 8.536], [7.687, 3.846, 7.685], [4.573, 2.698, 7.796], [5.042, 7.628, 12.511], [4.705, 6.885, 9.681], [0.469, 8.68, 7.291], [9.09, 5.178, 6.046], [5.563, 7.358, 10.985], [5.279, 3.87, 8.711], [7.727, 0.339, 18.1], [10.352, 9.984, 6.515], [3.013, 2.392, 11.493], [9.214, 0.135, 12.367], [9.738, 0.863, 8.646], [10.388, 5.754, 12.378], [5.798, 6.813, 6.929], [8.922, 5.188, 10.053], [4.536, 1.378, 8.752], [9.944, 0.983, 7.045], [3.575, 8.362, 7.377], [5.816, 6.812, 13.672], [6.461, 5.6, 6.1], [10.317, 10.083, 13.442], [6.073, 9.755, 6.77], [7.828, 9.798, 12.479], [9.519, 5.755, 8.664], [6.605, 8.215, 6.618], [3.15, 3.108, 7.136], [6.627, 10.364, 8.186], [1.504, 2.949, 9.064], [10.481, 7.232, 6.774], [4.598, 1.319, 22.037], [5.826, 7.253, 16.348], [1.096, 8.04, 23.427], [1.093, 9.294, 21.844], [6.441, 5.56, 20.19], [6.345, 5.456, 22.326], [6.286, 0.079, 20.24], [1.098, 6.569, 22.039], [6.344, 4.081, 23.797], [8.092, 9.296, 21.844], [9.845, 5.457, 22.326], [4.598, 2.789, 23.428], [10.032, 3.821, 16.11], [1.091, 0.284, 19.35], [4.617, 9.446, 19.719], [1.827, 3.376, 14.001], [8.095, 6.572, 22.036], [1.575, 10.145, 17.498], [2.88, 10.438, 20.175], [1.099, 4.043, 21.847], [7.965, 2.879, 18.378], [6.72, 9.877, 15.467], [1.382, 4.316, 15.73], [1.376, 3.956, 19.692], [2.909, 6.432, 18.476], [2.847, 1.641, 23.854], [2.845, 4.082, 23.805], [4.408, 7.452, 19.408], [7.973, 4.32, 19.692], [9.841, 1.642, 23.854], [2.847, 6.892, 23.854], [8.092, 7.64, 19.114], [9.092, 9.836, 15.407], [5.665, 1.52, 14.724], [7.695, 5.331, 17.909], [6.345, 9.332, 23.802], [8.096, 1.324, 22.028], [4.596, 6.571, 22.035], [0.902, 2.151, 19.026], [9.843, 0.206, 22.327], [6.265, 1.649, 18.469], [6.344, 6.89, 23.853], [9.845, 6.892, 23.852], [4.602, 9.295, 21.842], [4.593, 4.044, 21.846], [2.845, 0.206, 22.326], [4.48, 5.25, 17.753], [4.722, 0.264, 18.095], [1.095, 1.319, 22.044], [6.305, 6.729, 18.474], [4.597, 8.04, 23.426], [2.605, 5.581, 20.218], [2.846, 9.333, 23.795], [8.095, 2.79, 23.423], [5.107, 9.308, 16.58], [4.332, 0.212, 15.45], [8.096, 4.048, 21.841], [6.35, 1.639, 23.851], [8.095, 8.041, 23.428], [9.844, 4.084, 23.798], [6.348, 0.204, 22.326], [1.523, 8.015, 18.512], [3.162, 3.65, 16.524], [8.095, 3.877, 16.411], [7.99, 9.568, 19.525], [9.909, 4.838, 20.081], [1.096, 2.792, 23.431], [3.353, 3.106, 19.986], [2.846, 5.454, 22.331], [9.84, 9.334, 23.799], [1.494, 5.001, 17.951], [9.801, 10.364, 20.112], [0.617, 7.178, 14.658], [0.536, 8.479, 15.092], [7.892, 9.199, 15.283], [5.296, 3.009, 17.278], [6.166, 1.159, 12.91], [3.245, 8.392, 17.035], [4.557, 3.303, 20.519], [10.13, 6.935, 18.933], [10.161, 9.452, 14.637], [2.07, 8.866, 17.567], [4.273, 2.642, 13.97], [7.228, 2.323, 15.626], [5.797, 2.907, 20.069], [4.322, 3.962, 17.196], [10.355, 6.823, 13.569], [6.116, 8.786, 18.376], [2.73, 1.432, 16.491], [1.376, 6.251, 15.307]]}, "structure_after_r2SCAN": {"cell_angstrom": [10.5, 10.5, 29.0], "elements": "O O O O O O O O O O Si O O Si O Si O Si Si Si O O Si O Si Si O O O O O O O O O Si Si Si Si O O O O Si Si Si Si O O O O O O Si O Si Si Si O Si Si O O O Si O O O O O O O O O Hf O O Hf O O O O Hf Hf O Hf Hf O O O O O O O Hf Hf Hf O O O Hf O O O O Hf O O O O O Hf Hf O O O O Hf O O O Hf Hf O O Hf Hf O O O Hf O Hf O O Hf Hf O Hf O Hf O O O B O B O O O B Ag B B O O O B O O Ag O", "tags": "111111010110011001101100110001111110100000001100101011010100010101000000212212122222111121121111122112211112221212222211212122112222211111212211111111111111111111", "positions_angstrom": [[1.238, 5.751, 11.595], [3.31, 7.276, 12.36], [9.783, 10.179, 10.983], [1.56, 0.483, 9.901], [9.378, 3.698, 10.384], [9.82, 4.284, 12.822], [4.453, 9.65, 6.907], [8.816, 1.757, 12.423], [8.537, 1.467, 6.459], [9.216, 6.248, 11.202], [2.848, 5.872, 11.658], [7.376, 3.233, 5.146], [0.946, 4.693, 7.148], [2.946, 3.213, 12.987], [5.846, 10.418, 10.607], [6.876, 3.673, 9.069], [5.668, 2.308, 6.671], [6.206, 10.25, 12.158], [1.733, 2.037, 10.422], [7.638, 4.477, 6.187], [7.278, 4.898, 10.026], [6.959, 2.129, 9.598], [7.037, 1.801, 5.931], [3.736, 7.984, 8.966], [9.697, 2.991, 11.818], [0.072, 10.335, 9.612], [4.227, 7.091, 6.56], [0.634, 2.072, 6.739], [2.06, 8.692, 7.041], [7.612, 7.708, 15.033], [3.42, 4.708, 12.587], [3.556, 5.772, 10.194], [5.172, 9.165, 12.774], [0.539, 2.22, 11.482], [6.953, 5.132, 15.17], [10.15, 5.696, 7.171], [6.385, 6.615, 15.006], [1.544, 3.213, 7.477], [5.978, 0.838, 9.318], [6.539, 0.26, 5.554], [0.088, 8.867, 8.873], [5.784, 6.479, 8.536], [7.687, 3.846, 7.685], [4.573, 2.698, 7.796], [4.901, 7.616, 12.446], [4.668, 6.845, 9.655], [0.469, 8.68, 7.291], [9.09, 5.178, 6.046], [5.503, 7.312, 10.969], [5.279, 3.87, 8.711], [7.23, 0.192, 18.032], [10.352, 9.984, 6.515], [2.924, 2.411, 11.498], [9.128, 0.136, 12.368], [9.738, 0.863, 8.646], [10.286, 5.783, 12.317], [5.798, 6.813, 6.929], [8.868, 5.208, 10.027], [4.536, 1.378, 8.752], [9.944, 0.983, 7.045], [3.575, 8.362, 7.377], [5.572, 6.741, 13.615], [6.461, 5.6, 6.1], [10.15, 10.096, 13.532], [6.073, 9.755, 6.77], [7.739, 9.799, 12.453], [9.519, 5.755, 8.664], [6.605, 8.215, 6.618], [3.15, 3.108, 7.136], [6.627, 10.364, 8.186], [1.504, 2.949, 9.064], [10.481, 7.232, 6.774], [4.037, 1.182, 21.936], [5.414, 7.108, 16.262], [0.535, 7.903, 23.325], [0.532, 9.157, 21.742], [5.875, 5.426, 20.099], [5.784, 5.319, 22.225], [5.736, -0.044, 20.142], [0.537, 6.432, 21.938], [5.783, 3.944, 23.695], [7.531, 9.159, 21.742], [9.285, 5.32, 22.225], [4.037, 2.652, 23.327], [9.623, 3.67, 16.018], [0.532, 0.178, 19.25], [4.061, 9.353, 19.594], [1.61, 3.38, 13.931], [7.534, 6.435, 21.935], [1.07, 10.058, 17.403], [2.325, 10.335, 20.065], [0.538, 3.906, 21.745], [7.518, 2.757, 18.359], [6.343, 9.704, 15.434], [0.97, 4.218, 15.663], [0.824, 3.85, 19.592], [2.376, 6.321, 18.383], [2.287, 1.504, 23.753], [2.284, 3.945, 23.704], [3.849, 7.352, 19.325], [7.453, 4.23, 19.617], [9.28, 1.505, 23.752], [2.287, 6.756, 23.753], [7.533, 7.484, 19.07], [8.715, 9.757, 15.347], [5.325, 1.384, 14.69], [7.188, 5.209, 17.834], [5.784, 9.196, 23.7], [7.535, 1.187, 21.927], [4.035, 6.434, 21.934], [0.318, 2.042, 18.97], [9.282, 0.069, 22.226], [5.801, 1.546, 18.354], [5.784, 6.753, 23.752], [9.285, 6.755, 23.751], [4.041, 9.158, 21.74], [4.032, 3.907, 21.744], [2.284, 0.07, 22.225], [3.971, 5.173, 17.664], [4.251, 0.166, 17.956], [0.534, 1.182, 21.942], [5.753, 6.591, 18.389], [4.036, 7.903, 23.325], [2.054, 5.477, 20.121], [2.285, 9.196, 23.694], [7.535, 2.653, 23.321], [4.658, 9.175, 16.467], [3.937, 0.082, 15.31], [7.535, 3.911, 21.739], [5.789, 1.502, 23.75], [7.534, 7.904, 23.326], [9.283, 3.947, 23.696], [5.787, 0.067, 22.224], [0.999, 7.9, 18.355], [2.676, 3.507, 16.516], [7.696, 3.741, 16.389], [7.443, 9.42, 19.455], [9.373, 4.771, 20.001], [0.535, 2.655, 23.329], [2.795, 3.01, 19.877], [2.286, 5.317, 22.23], [9.28, 9.196, 23.698], [0.97, 4.883, 17.858], [9.256, 10.232, 20.029], [0.349, 7.146, 14.687], [0.192, 8.418, 15.181], [7.542, 9.062, 15.275], [4.846, 2.961, 17.228], [6.013, 1.124, 12.92], [2.779, 8.332, 16.954], [4.005, 3.179, 20.411], [9.568, 6.929, 18.705], [9.854, 9.405, 14.671], [1.572, 8.778, 17.444], [4.069, 2.658, 13.978], [6.796, 2.133, 15.765], [5.241, 2.766, 19.972], [3.843, 3.87, 17.144], [10.238, 6.859, 13.499], [5.579, 8.65, 18.302], [2.345, 1.286, 16.465], [1.036, 6.182, 15.364]]}, "run_times": ["melt and quench of 2 cells with the learned potential PET-MAD, 64 runs (162 atoms): 2,825 to 5,617 s each on 4 vCPUs (AMD EPYC, Intel Xeon).", "r²SCAN relaxation, 127 runs (162 atoms): 125 to 1,172 s each on 16 vCPUs (AMD EPYC, Intel Xeon).", "HSE06 single point, 4 runs (162 atoms): 470 to 717 s each on 16 vCPUs (AMD EPYC, Intel Xeon)."]}